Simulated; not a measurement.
{"formula": "SbTe", "space_group": "P-3m1", "property": "Bader charges", "method": {"name": "r²SCAN+rVV10, with Bader's analysis of the density", "program": "our DFT code", "known_error": "In our tests on over 100 crystals, our DFT code's and VASP's mean charges of an element differed by 0.01 e in the median, and by about 0.3 e at most, in perchlorates, where our DFT code's match a calculation with all the electrons."}, "notes": ["Sites are numbered by element in the order of the structure's list, and are given only where an element's atoms differ by 0.05 e or more.", "A Bader charge is not an oxidation state: in a salt it's usually smaller, and in an alloy it also counts how the atoms share the space.", "Our own script averages the atoms' charges, and gives any maximum of the density on a bond between two like atoms of a non-metal or metalloid to those atoms.", "Electrons between the atoms, as in an electride, count as an atom's unless the density has a maximum there.", "The values leave out spin–orbit coupling."], "caution": "The crystal's structure or ground state is in some doubt; see the notes after the results.", "values": {"mean_charges_e": {"Sb": 0.4, "Te": -0.4}, "charges_of_unlike_sites_e": {"Sb1": 0.59, "Sb2": 0.57, "Sb3": 0.04, "Te1": -0.36, "Te2": -0.35, "Te3": -0.49}, "mean_basin_volumes_Å3": {"Sb": 28.2, "Te": 36.6}}, "structure": {"cell": {"a": 4.296, "c": 24.321}, "sites": [["Sb", "2c", 0, 0, 0.1301], ["Sb", "2d", "1/3", "2/3", 0.2919], ["Sb", "2d", "1/3", "2/3", 0.5315], ["Te", "2c", 0, 0, 0.3619], ["Te", "2d", "1/3", "2/3", 0.0607], ["Te", "2d", "1/3", "2/3", 0.7888]], "relaxed_in": "r²SCAN+rVV10", "starting_structure": "a calculated one from the Materials Project"}, "ground_state": {"method": "r²SCAN+rVV10", "program": "our DFT code", "energy_above_hull_meV_per_atom": 2, "magnetic_order": "none"}, "notes_on_the_results": {"notes": ["The remaining notes are on the crystal's structure and ground state.", "Learned potentials relaxed some other structures of this formula and put them higher, and DFT didn't calculate them, so one may still be lower.", "The ground state's bands, in r²SCAN+rVV10, touch or overlap only slightly, and that functional can close a real gap."]}, "run_times": {"this_property": ["Our DFT code, r²SCAN+rVV10 single point with Bader charges (12 atoms, 144 k-points): 83 s on 4 vCPUs (Intel Xeon)."]}}